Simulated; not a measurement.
{"molecule": "Ti(tBu)Cl3", "what": "The cross section and rate for the ionisation of (tert-butyl)trichlorotitanium by electrons, with its polarisability, in the gas", "formula": "C4H9Cl3Ti", "ligands": {"tBu": "tert-butyl"}, "about": "Each species is calculated as one molecule in vacuum, in its lowest form found. Molecules are chosen to fill series, and some have never been made.", "series": ["The ions of M(tBu)Cl3, in the gas", "The ions of TiCl3X, in the gas"], "method": {"structure": "The lowest form found of the neutral, a singlet, from starts that the learned potential OrbMol-v2 proposed. It was relaxed in ωB97X-D3(BJ), in PySCF.", "cross_section": "The binary-encounter-Bethe (BEB) model of Kim and Rudd (Phys. Rev. A 50, 3954), a formula with no fitted constant, on the binding and kinetic energies of Hartree–Fock orbitals from PySCF 2.15.1. Those are in def2-TZVP. The level with the largest share (98%) of the orbital that ωB97X-D3(BJ)'s ion lacks is moved to ωB97M-V's vertical ionisation energy, as is any that lies above that, and the others keep Hartree–Fock's energies, which are often too deep. The rates depend strongly on those levels, so they're rougher than the peak. It's the total over all the ions that a collision gives, but leaves out excitation followed by autoionisation. Orbitals of like energies are listed together. Atoms beyond Ne have that basis uncontracted, and SBKJC core potentials, after Huo and Kim (Chem. Phys. Lett. 319, 576). Ionisation from those cores is left out.", "on_G₀W₀'s_levels": "The same sum, on ωB97X-D3(BJ)'s orbitals in that basis, with their binding energies from PySCF's G₀W₀ (density-fitted, by analytic continuation), and with no level moved. Each estimates a band of the photoelectron spectrum, without spin–orbit coupling, though beyond about 20 eV a real band often breaks up into satellites. Levels that DFT puts deeper than 40 eV only keep DFT's energies, and are marked so. A level's make-up is Löwdin's, in the free atoms' orbitals.", "dipole_and_polarisability": "ωB97M-V without its VV10 term, in PySCF, with all electrons in x2c-TZVPPall and diffuse functions. The polarisability is the electronic part alone, from the dipole in small static fields."}, "checks_against_measurements": ["On 1 measured peak cross section of a transition metal's compound, BEB on Hartree–Fock's levels is off by 0.30 Å² (2.0%), but that is too few to judge. BEB on G₀W₀'s levels is off by 9.7%.", "The rates, and the cross sections away from the peak, aren't checked.", "On 23 measured first photoelectron bands of transition metals' compounds (mostly closed shells), G₀W₀ is off by a mean of 0.25 eV (2.6%) and at most 0.7 eV, which passes the limit of 5% that was set beforehand. Their deeper levels aren't checked.", "On 16 measured polarisabilities (of hydrides, halides, three metallocenes and OsO4), ωB97M-V is off by a mean of 0.31 Å³ (3.6%), which passes the limit of 6% that was set beforehand, as do its trends. It had no case like this one, so this counts as unchecked."], "vertical_ionisation_energy_eV": {"ωB97M-V": 9.28, "PBE0-D3(BJ)": 9.07, "r²SCAN-D4": 8.85, "B2GP-PLYP-D3(BJ)": 9.15}, "Hartree–Fock_orbitals_[binding_eV,kinetic_eV,electrons]": [[10.8, 50.2, 2, "moved to the ionisation energy"], [12.3, 24.1, 2], [12.7, 24.2, 4], [13.4, 23.8, 6], [13.7, 33.4, 4], [14.1, 31.1, 4], [14.7, 27.8, 4], [15.4, 26.5, 4], [17.1, 26.0, 4], [17.6, 24.5, 2], [20.9, 36.6, 2], [26.1, 34.8, 4], [29.3, 16.6, 6], [30.2, 33.4, 2], [53.4, 66.1, 6], [83.8, 37.5, 2], [306.2, 435.9, 8]], "BEB_cross_section_Å²": {"10 eV": 0.0828, "12 eV": 0.326, "15 eV": 1.99, "20 eV": 7.13, "30 eV": 14.5, "50 eV": 20.6, "70 eV": 22.0, "100 eV": 21.5, "200 eV": 17.0, "500 eV": 9.97, "1000 eV": 6.04}, "its_peak": {"eV": 75, "Å²": 22.0}, "BEB_rate_coefficient_for_Maxwellian_electrons_m³_per_s": {"kT = 2 eV": {"value": 3.2e-16, "with_the_methods'_highest_and_lowest_ionisation_energies": [3.2e-16, 3.7e-16]}, "kT = 3 eV": {"value": 3.2e-15, "with_the_methods'_highest_and_lowest_ionisation_energies": [3.2e-15, 3.4e-15]}, "kT = 5 eV": {"value": 2.4e-14, "with_the_methods'_highest_and_lowest_ionisation_energies": [2.4e-14, 2.5e-14]}, "kT = 10 eV": {"value": 1.4e-13, "with_the_methods'_highest_and_lowest_ionisation_energies": [1.4e-13, 1.4e-13]}}, "on_G₀W₀'s_levels": {"G₀W₀_levels_[binding_eV,kinetic_eV,electrons,make-up]": [[9.6, 52.8, 2, "46% C 2p, 24% Ti 3d"], [11.4, 24.5, 2, "99% Cl 3p"], [11.8, 25.1, 4, "91% Cl 3p"], [12.3, 25.3, 2, "87% Cl 3p"], [12.5, 28.5, 4, "56% Cl 3p, 24% C 2p"], [12.5, 30.7, 4, "48% C 2p, 34% Cl 3p"], [12.9, 34.3, 4, "77% Cl 3p"], [13.3, 28.2, 2, "84% Cl 3p"], [13.8, 29.0, 2, "57% C 2p, 41% H 1s"], [14.3, 27.1, 4, "59% C 2p, 34% H 1s"], [15.7, 26.5, 4, "66% C 2p, 26% H 1s"], [16.1, 24.6, 2, "68% C 2p, 24% H 1s"], [18.5, 37.4, 2, "38% C 2p, 30% C 2s"], [22.9, 35.6, 4, "48% C 2s, 32% H 1s"], [24.3, 16.7, 4, "93% Cl 3s"], [24.7, 18.9, 2, "74% Cl 3s"], [25.7, 32.2, 2, "55% C 2s"], [46.0, 65.1, 6, "98% Ti 3p", "DFT's"], [71.3, 37.0, 2, "97% Ti 3s", "DFT's"], [280.1, 435.5, 8, "99% C 1s", "DFT's"]], "BEB_cross_section_Å²": {"10 eV": 0.0461, "12 eV": 0.365, "15 eV": 3.26, "20 eV": 9.29, "30 eV": 17.5, "50 eV": 24.0, "70 eV": 25.2, "100 eV": 24.4, "200 eV": 19.1, "500 eV": 11.1, "1000 eV": 6.69}, "its_peak": {"eV": 72, "Å²": 25.3}, "BEB_rate_coefficient_for_Maxwellian_electrons_m³_per_s": {"kT = 2 eV": 4.5e-16, "kT = 3 eV": 4.4e-15, "kT = 5 eV": 3.2e-14, "kT = 10 eV": 1.7e-13}, "agreement": "Its first level, at 9.55 eV, is 3% above ωB97M-V's vertical ionisation energy. Its peak is 15% above that on Hartree–Fock's levels, and its rate at kT = 3 eV is 38% above theirs."}, "in_ωB97M-V": {"dipole_moment_D": 3.0, "mean_polarisability_Å³": 19.5}, "atoms_in_ωB97X-D3(BJ)_Å": "Ti 0.000 0.000 0.000; C -2.818 0.054 -0.524; C -1.557 -0.512 -1.184; C -1.578 -2.043 -1.247; C -1.294 0.117 -2.556; H -2.783 1.150 -0.436; H -2.986 -0.370 0.478; H -3.696 -0.202 -1.145; H -0.655 -2.451 -1.686; H -1.721 -2.496 -0.254; H -2.422 -2.366 -1.885; H -2.124 -0.145 -3.238; H -1.241 1.215 -2.504; H -0.363 -0.255 -3.010; Cl 0.015 2.188 0.070; Cl 1.787 -0.825 -0.957; Cl -0.400 -0.905 1.953", "run_times": ["ωB97X-D3(BJ) relaxations of a neutral species, with its vibrations, and its single points in four functionals and with spin–orbit coupling, and its ions at that structure, its Hartree–Fock orbitals and its dipole in small fields, in PySCF (17 atoms): 1,927 s on 8 vCPUs (AMD EPYC).", "ωB97X-D3(BJ) single points of a neutral and its cation, with the neutral's Hartree–Fock orbitals and G0W0 levels, in PySCF (17 atoms): 294 s on 8 vCPUs (AMD EPYC)."]}